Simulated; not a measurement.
{"formula": "Sr2MnGaS5", "space_group": "P1", "property": "electric field gradients and quadrupole couplings", "method": {"name": "r²SCAN", "program": "dft", "known_error": "In our tests on 74 crystals, none a known magnet or with a U, 83 quadrupole couplings lay typically 10% from the measured ones, but small ones can be far off, and in four salts with nearly degenerate d orbitals Fe's Mössbauer splittings were mostly 1.6 to 3 times too large."}, "notes": ["The gradients are for atoms at rest. Vzz is the tensor's principal value of largest size. A coupling is the size of eQVzz/h, for the isotope's tabulated quadrupole moment Q (Stone, IAEA, INDC(NDS)-0833, 2021). A site's number counts its element's sites in the structure's order.", "The gradients are those of the magnetic state, whose order, uneven filling of the orbitals or slight distortion can give a site a gradient or an asymmetry that the structure's symmetry forbids. Where it makes a site's atoms differ, the largest is given. An NQR line leaves out the hyperfine field of that order, which would split it.", "The remaining notes are on the crystal's structure and ground state.", "r²SCAN can choose the wrong magnetic order, or give one to a crystal that really has none."], "caution": "Some of these results are doubtful; see the notes after them.", "structure": {"cell": {"a": 7.772, "b": 8.693, "c": 12.794, "alpha": 86.47, "beta": 74.02, "gamma": 77.09}, "sites": [["Sr", "1a", 0, 0, 0], ["Sr", "1a", 0.0524, 0.4945, 0.1356], ["Sr", "1a", 0.1853, 0.9628, 0.6355], ["Sr", "1a", 0.3855, 0.457, 0.5001], ["Sr", "1a", 0.4998, 0.0001, 0.0002], ["Sr", "1a", 0.5525, 0.4939, 0.1354], ["Sr", "1a", 0.6851, 0.963, 0.6355], ["Sr", "1a", 0.8857, 0.4571, 0.5], ["Mn", "1a", 0.2766, 0.3098, 0.7862], ["Mn", "1a", 0.3173, 0.1473, 0.2862], ["Mn", "1a", 0.7773, 0.3098, 0.7847], ["Mn", "1a", 0.818, 0.1473, 0.2846], ["Ga", "1a", 0.0793, 0.8579, 0.3828], ["Ga", "1a", 0.3944, 0.5993, 0.8828], ["Ga", "1a", 0.5797, 0.8578, 0.3828], ["Ga", "1a", 0.894, 0.5992, 0.8828], ["S", "1a", 0.0489, 0.7228, 0.5369], ["S", "1a", 0.1014, 0.3091, 0.6606], ["S", "1a", 0.1416, 0.148, 0.1606], ["S", "1a", 0.1913, 0.6098, 0.7763], ["S", "1a", 0.2332, 0.4205, 0.3119], ["S", "1a", 0.2962, 0.7345, 0.0369], ["S", "1a", 0.329, 0.0366, 0.8119], ["S", "1a", 0.3818, 0.8474, 0.2763], ["S", "1a", 0.3891, 0.3469, 0.9393], ["S", "1a", 0.4482, 0.1102, 0.4393], ["S", "1a", 0.5491, 0.7225, 0.5368], ["S", "1a", 0.6012, 0.3096, 0.6614], ["S", "1a", 0.6418, 0.1474, 0.1614], ["S", "1a", 0.6913, 0.6104, 0.776], ["S", "1a", 0.7331, 0.4203, 0.3117], ["S", "1a", 0.796, 0.7344, 0.0369], ["S", "1a", 0.829, 0.0368, 0.8117], ["S", "1a", 0.8822, 0.8466, 0.2761], ["S", "1a", 0.8885, 0.3465, 0.9387], ["S", "1a", 0.9474, 0.1106, 0.4387]], "relaxed_in": "r²SCAN", "starting_structure": "a calculated one from the Alexandria database"}, "values": {"sites": {"Sr1": {"Vzz_1e21_V_per_m2": 1.98, "asymmetry": 0.88, "isotope": "87Sr", "quadrupole_coupling_size_MHz": 14.6, "highest_NQR_line_MHz": 2.28}, "Sr2": {"Vzz_1e21_V_per_m2": -5.63, "asymmetry": 0.62, "isotope": "87Sr", "quadrupole_coupling_size_MHz": 41.6, "highest_NQR_line_MHz": 6.71}, "Sr3": {"Vzz_1e21_V_per_m2": -5.65, "asymmetry": 0.62, "isotope": "87Sr", "quadrupole_coupling_size_MHz": 41.6, "highest_NQR_line_MHz": 6.72}, "Sr4": {"Vzz_1e21_V_per_m2": 2.01, "asymmetry": 0.92, "isotope": "87Sr", "quadrupole_coupling_size_MHz": 14.9, "highest_NQR_line_MHz": 2.3}, "Sr5": {"Vzz_1e21_V_per_m2": 2.01, "asymmetry": 0.91, "isotope": "87Sr", "quadrupole_coupling_size_MHz": 14.8, "highest_NQR_line_MHz": 2.3}, "Sr6": {"Vzz_1e21_V_per_m2": -5.58, "asymmetry": 0.62, "isotope": "87Sr", "quadrupole_coupling_size_MHz": 41.1, "highest_NQR_line_MHz": 6.64}, "Sr7": {"Vzz_1e21_V_per_m2": -5.56, "asymmetry": 0.61, "isotope": "87Sr", "quadrupole_coupling_size_MHz": 41.0, "highest_NQR_line_MHz": 6.63}, "Sr8": {"Vzz_1e21_V_per_m2": 1.98, "asymmetry": 0.86, "isotope": "87Sr", "quadrupole_coupling_size_MHz": 14.6, "highest_NQR_line_MHz": 2.28}, "Mn1": {"Vzz_1e21_V_per_m2": -1.3, "asymmetry": 0.9, "isotope": "55Mn", "quadrupole_coupling_size_MHz": 10.4, "highest_NQR_line_MHz": 2.8}, "Mn2": {"Vzz_1e21_V_per_m2": -1.3, "asymmetry": 0.9, "isotope": "55Mn", "quadrupole_coupling_size_MHz": 10.4, "highest_NQR_line_MHz": 2.79}, "Mn3": {"Vzz_1e21_V_per_m2": 1.57, "asymmetry": 0.78, "isotope": "55Mn", "quadrupole_coupling_size_MHz": 12.5, "highest_NQR_line_MHz": 3.44}, "Mn4": {"Vzz_1e21_V_per_m2": 1.57, "asymmetry": 0.79, "isotope": "55Mn", "quadrupole_coupling_size_MHz": 12.5, "highest_NQR_line_MHz": 3.44}, "Ga1": {"Vzz_1e21_V_per_m2": -4.89, "asymmetry": 0.22, "Vzz_axis": "at 14° to its shortest bond (to S)", "isotope": "69Ga", "quadrupole_coupling_size_MHz": 20.2, "highest_NQR_line_MHz": 10.2}, "Ga2": {"Vzz_1e21_V_per_m2": -4.87, "asymmetry": 0.25, "Vzz_axis": "at 14° to its shortest bond (to S)", "isotope": "69Ga", "quadrupole_coupling_size_MHz": 20.1, "highest_NQR_line_MHz": 10.2}, "Ga3": {"Vzz_1e21_V_per_m2": -4.87, "asymmetry": 0.25, "Vzz_axis": "at 14° to its shortest bond (to S)", "isotope": "69Ga", "quadrupole_coupling_size_MHz": 20.1, "highest_NQR_line_MHz": 10.2}, "Ga4": {"Vzz_1e21_V_per_m2": -4.89, "asymmetry": 0.22, "Vzz_axis": "at 14° to its shortest bond (to S)", "isotope": "69Ga", "quadrupole_coupling_size_MHz": 20.2, "highest_NQR_line_MHz": 10.2}, "S1": {"Vzz_1e21_V_per_m2": 10.1, "asymmetry": 0.19, "isotope": "33S", "quadrupole_coupling_size_MHz": 17.0, "highest_NQR_line_MHz": 8.53}, "S2": {"Vzz_1e21_V_per_m2": 8.59, "asymmetry": 0.65, "isotope": "33S", "quadrupole_coupling_size_MHz": 14.4, "highest_NQR_line_MHz": 7.7}, "S3": {"Vzz_1e21_V_per_m2": 8.59, "asymmetry": 0.65, "isotope": "33S", "quadrupole_coupling_size_MHz": 14.4, "highest_NQR_line_MHz": 7.7}, "S4": {"Vzz_1e21_V_per_m2": 7.74, "asymmetry": 0.37, "isotope": "33S", "quadrupole_coupling_size_MHz": 13.0, "highest_NQR_line_MHz": 6.64}, "S5": {"Vzz_1e21_V_per_m2": 9.22, "asymmetry": 0.38, "isotope": "33S", "quadrupole_coupling_size_MHz": 15.5, "highest_NQR_line_MHz": 7.92}, "S6": {"Vzz_1e21_V_per_m2": 10.1, "asymmetry": 0.18, "isotope": "33S", "quadrupole_coupling_size_MHz": 17.0, "highest_NQR_line_MHz": 8.54}, "S7": {"Vzz_1e21_V_per_m2": 9.23, "asymmetry": 0.38, "isotope": "33S", "quadrupole_coupling_size_MHz": 15.5, "highest_NQR_line_MHz": 7.93}, "S8": {"Vzz_1e21_V_per_m2": 7.74, "asymmetry": 0.37, "isotope": "33S", "quadrupole_coupling_size_MHz": 13.0, "highest_NQR_line_MHz": 6.64}, "S9": {"Vzz_1e21_V_per_m2": -6.78, "asymmetry": 0.39, "isotope": "33S", "quadrupole_coupling_size_MHz": 11.4, "highest_NQR_line_MHz": 5.83}, "S10": {"Vzz_1e21_V_per_m2": -6.78, "asymmetry": 0.39, "isotope": "33S", "quadrupole_coupling_size_MHz": 11.4, "highest_NQR_line_MHz": 5.83}, "S11": {"Vzz_1e21_V_per_m2": 10.1, "asymmetry": 0.18, "isotope": "33S", "quadrupole_coupling_size_MHz": 17.0, "highest_NQR_line_MHz": 8.55}, "S12": {"Vzz_1e21_V_per_m2": 7.63, "asymmetry": 0.86, "isotope": "33S", "quadrupole_coupling_size_MHz": 12.8, "highest_NQR_line_MHz": 7.15}, "S13": {"Vzz_1e21_V_per_m2": 7.64, "asymmetry": 0.85, "isotope": "33S", "quadrupole_coupling_size_MHz": 12.8, "highest_NQR_line_MHz": 7.15}, "S14": {"Vzz_1e21_V_per_m2": 7.79, "asymmetry": 0.36, "isotope": "33S", "quadrupole_coupling_size_MHz": 13.1, "highest_NQR_line_MHz": 6.68}, "S15": {"Vzz_1e21_V_per_m2": 9.3, "asymmetry": 0.38, "isotope": "33S", "quadrupole_coupling_size_MHz": 15.6, "highest_NQR_line_MHz": 7.99}, "S16": {"Vzz_1e21_V_per_m2": 10.1, "asymmetry": 0.19, "isotope": "33S", "quadrupole_coupling_size_MHz": 17.0, "highest_NQR_line_MHz": 8.53}, "S17": {"Vzz_1e21_V_per_m2": 9.29, "asymmetry": 0.38, "isotope": "33S", "quadrupole_coupling_size_MHz": 15.6, "highest_NQR_line_MHz": 7.98}, "S18": {"Vzz_1e21_V_per_m2": 7.79, "asymmetry": 0.37, "isotope": "33S", "quadrupole_coupling_size_MHz": 13.1, "highest_NQR_line_MHz": 6.68}, "S19": {"Vzz_1e21_V_per_m2": -6.9, "asymmetry": 0.38, "isotope": "33S", "quadrupole_coupling_size_MHz": 11.6, "highest_NQR_line_MHz": 5.93}, "S20": {"Vzz_1e21_V_per_m2": -6.89, "asymmetry": 0.38, "isotope": "33S", "quadrupole_coupling_size_MHz": 11.6, "highest_NQR_line_MHz": 5.93}}}, "ground_state": {"method": "r²SCAN", "program": "dft", "energy_above_hull_meV_per_atom": 53, "magnetic_order": "antiferromagnetic"}, "notes_on_the_results": {"notes": ["By Löwdin's projections, Ga1's p orbital along the axis of Vzz holds 0.60 electrons, and the two across it 0.56 each on average; Ga2's p orbital along the axis of Vzz holds 0.60 electrons, and the two across it 0.56 each on average; Ga4's p orbital along the axis of Vzz holds 0.60 electrons, and the two across it 0.56 each on average. These counts move charge from anions to cations, so they compare only between sites with like neighbours, and to about 0.03 electron. In our tests an imbalance of under 0.2 electron followed the gradient poorly.", "Where the asymmetry is near 1, Vzz's sign and axis say little.", "The remaining notes are on the crystal's structure and ground state.", "The crystal's structure is within 0.1 Å of space group Cc.", "The crystal's relaxation began in space group Cmc2_1 with 18 atoms in the primitive cell, and didn't keep that symmetry.", "Against the structure on which the magnetic orders were first compared, the lowest one's relaxation strains the crystal by up to 2.1% and shifts atoms by up to 0.35 Å.", "Without a U, the gap in r²SCAN of a compound with moments on an open d shell can be several times too narrow."]}, "run_times": {"this_property": ["r²SCAN single point with electric field gradients (72 atoms, 80 k-points, spin-polarised): 17 min on 32 vCPUs (AMD EPYC).", "r²SCAN single point (72 atoms, 80 k-points, spin-polarised): 24 min on 32 vCPUs (AMD EPYC).", "Together these used 22 vCPU-hours."]}}